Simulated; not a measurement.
{"formula": "CrRh2Pt8", "space_group": "C2/m", "property": "plasma frequency and Fermi velocity", "method": {"name": "r²SCAN", "program": "The DFT code and BoltzTraP2 26.3.1", "known_error": "In our tests on 28 metals, its plasma frequencies missed the measured ones by 13% in the median and were mostly too high, most of all in the magnets Fe and FeSn, at 1.7 and 2.6 times the measured."}, "notes": ["The sums over the Fermi surface are at 300 K, without spin–orbit coupling. The plasma frequency is Drude's, unscreened. All electrons are taken to have one mean free path λ, which isn't calculated. Correlations that make electrons heavier are left out.", "These are the figures of the magnetic order that is given, and can change much with that order.", "The remaining notes are on the crystal's structure and ground state.", "r²SCAN puts the magnetic metals Cr, Fe and Co too low in energy beside many of their compounds, so one that has been made can seem unstable, most of all where that element is among its competing phases.", "The magnetic orders were compared without spin–orbit coupling, which is strong on Rh, and can change which is lowest.", "r²SCAN can give a metal moments that are too large, or that the real one lacks, and can choose the wrong order."], "caution": "Some of these results are doubtful; see the notes after them.", "structure": {"cell": {"a": 14.081, "b": 3.897, "c": 6.188, "beta": 105.36}, "sites": [["Cr", "2a", 0, 0, 0], ["Rh", "4i", 0.2741, 0, 0.3686], ["Pt", "4i", 0.0916, 0, 0.4476], ["Pt", "4i", 0.1815, 0, 0.9128], ["Pt", "4i", 0.3644, 0, 0.8167], ["Pt", "4i", 0.4535, 0, 0.2686]], "relaxed_in": "r²SCAN", "starting_structure": "a calculated one from the Alexandria database"}, "values": {"plasma_frequency_eV": 4.88, "rms_fermi_velocity_1e5_m_per_s": 3.36, "resistivity_times_mean_free_path_1e-16_ohm_m2": 7.87, "lowest_plasma_frequency_eV": 4.54, "highest_plasma_frequency_eV": 5.24, "resistivity_times_mean_free_path_along_best_axis_1e-16_ohm_m2": 6.95, "resistivity_times_mean_free_path_along_worst_axis_1e-16_ohm_m2": 9.11, "spin_polarisation_of_current_percent": -37}, "ground_state": {"method": "r²SCAN", "program": "dft", "energy_above_hull_meV_per_atom": 8, "magnetic_order": "ferrimagnetic"}, "notes_on_the_results": {"notes": ["The plasma frequency is 5.24 eV along b, 4.84 at 19° from c and 4.54 at 19° from the normal to the bc plane, with a root mean square of 4.88.", "The resistivity times λ is 6.95 × 10⁻¹⁶ Ω m² along b, 7.84 at 15° from c and 9.11 at 15° from the normal to the bc plane, with a harmonic mean of 7.87.", "The mean plasma frequency is 2.75 eV for the majority spin and 4.04 eV for the minority spin, which add in squares. In these sums the two spins have 0.49 and 0.71 states per eV and atom, with root-mean-square velocities of 2.96 and 3.61 × 10⁵ m/s. With one relaxation time, the current's spin polarisation is 37%, in favour of the minority spin.", "A check of the slopes at some points suggests that the interpolation makes the plasma frequency about 4% too low."]}, "run_times": {"this_property": ["r²SCAN single point with band energies, 66 runs (11 atoms, 600 k-points, spin-polarised): from 39 s (bands at 453 k-points) to 64 s (bands at 320 k-points) on 16 vCPUs (AMD EPYC), summing to 55 min.", "BoltzTraP2, band interpolation and Boltzmann transport, 4 runs (11 atoms): from 6 s (20 bands, 128 irreducible k-points) to 44 s (22 bands, 2,740 irreducible k-points) on 4 vCPUs (Intel Xeon), summing to 71 s.", "BoltzTraP2, band interpolation and Boltzmann transport, 2 runs (11 atoms, 22 bands): 2.4 min (7,352 irreducible k-points) and 13 min (15,425 irreducible k-points) on 32 vCPUs (Intel Xeon).", "Together these used 23 vCPU-hours."]}}